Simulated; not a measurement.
{"material": "La on diamond(111)", "family": "contacts to diamond", "design": {"semiconductor": "diamond", "face": "(111)", "contact": "La", "termination": null}, "name": "La on diamond(111)", "semiconductor": "diamond", "semiconductor_face": "(111)", "contact": "La", "contact_structure": "fcc", "contact_space_group": "Fm-3m", "spin": "none, so any magnetic order is left out", "terminating_element": null, "segregated_element": null, "method": "Periodic cells of alternating semiconductor and contact, each with two interfaces and its own orientation of the contact, which takes the strain. The learned potential PET-MAD chose each cell's endings and arrangement. Our DFT code then relaxed all but the semiconductor's middle in r²SCAN (PAW, 480 eV). A barrier joins r²SCAN's Fermi level to the bulk's HSE06 band edges through the electrostatic potential in that middle, with spin–orbit coupling in the valence edge. It and the interface energy are means of the cell's two interfaces. The interface energy is against the bulk semiconductor and the strained contact, whose strain energy is the learned potential's, at the chemical potentials given, which are in the middle of any range that is left free, and against the pure element for any added atoms. That with no reservoir has each cell at the potentials that favour it least, of those that the two crystals allow. A relaxation has settled once its forces are under 0.12 eV/Å and the next step promises under 0.03 eV, or once they are under 0.35 eV/Å and two steps have gained under 0.03 eV.", "check_against_measurements": {"summary": "This method failed its comparison with measurements on such contacts. Against published hole barriers of 38 contacts on bare or terminated diamond, it was 0.62 eV off (root mean square), and 0.31 eV too high on average. The difference between two contacts or terminations was 0.66 eV off, which ties with the 0.67 eV of predicting none. Compounds and interface energies are unchecked. That comparison came before terminated faces were made to keep their order, and a rerun of most of those cases was no better. The calculated gap is 5.30 eV, against a measured 5.47 (as quoted by Baumann and Nemanich, Journal of Applied Physics 83, 2072, 1998). So these values are this method's, and aren't known to be a real contact's.", "properties": {}}, "notes": ["every interface is clean and at 0 K; the search lets the outer 3 to 4 Å of each crystal mix, which for a reactive metal can take up most or all of the contact, as that may be only 11 Å thick", "the search is short and can miss the lowest arrangement, and the barriers have no image lowering or band bending", "the k-mesh is shifted to leave out the zone's centre, so states at a band's very edge aren't sampled; a negative barrier means that the Fermi level lies in the band, and its size is rough", "VASP supplied the band edges' small steps from the k-mesh to the true extrema, and the spin–orbit shift"], "caution": "Some of these results are doubtful; see the notes after them.", "electron_barrier_eV": 3.9, "hole_barrier_eV": 1.4, "hse06_band_gap_eV": 5.3, "interface_energy_J_per_m2": 2.09, "interface_energy_with_no_reservoir_J_per_m2": 2.09, "values_are": "means over the cells", "cells_without_a_result": 0, "barrier_standard_error_eV": 0.08, "barrier_standard_error_is": "from the 0.14 eV by which such a contact's cells usually scatter", "chemical_potentials_against_the_elements_eV": {"C": 0.0, "La": 0.0}, "cells": [{"contact_face": "(111)", "contact_strains_percent": [1.1, 1.1], "area_angstrom2": 49.4, "formula": "C162La20", "electron_barrier_eV": 3.95, "hole_barrier_eV": 1.35, "interface_energy_J_per_m2": 2.12, "k_mesh": [4, 4, 1], "largest_force_eV_per_angstrom": 0.181, "relaxation_settled": false, "thickest_mixed_layer_angstrom": 0.0, "contact_atoms": 20, "contact_atoms_over_3.6_angstrom_from_the_semiconductors": 12, "structure_from_the_learned_potential": {"lattice_angstrom": [[7.553, 0.0, 0.0], [-3.777, 6.541, 0.0], [0.189, 2.285, 33.297]], "species": ["La", "La", "La", "La", "La", "La", "La", "La", "C", "C", "C", "C", "C", "C", "C", "C", "C", "C", "C", "C", "C", "C", "C", "C", "C", "C", "C", "C", "C", "C", "C", "C", "C", "C", "C", "C", "C", "C", "C", "C", "C", "C", "C", "C", "C", "C", "C", "C", "C", "C", "C", "C", "C", "C", "C", "C", "C", "C", "C", "C", "C", "C", "C", "C", "C", "C", "C", "C", "C", "C", "C", "C", "C", "C", "C", "C", "C", "C", "C", "C", "C", "C", "C", "C", "C", "C", "C", "C", "C", "C", "C", "C", "C", "C", "C", "C", "C", "C", "C", "C", "C", "C", "C", "C", "C", "C", "C", "C", "C", "C", "C", "C", "C", "C", "C", "C", "C", "C", "C", "C", "C", "C", "C", "C", "C", "C", "C", "C", "C", "C", "C", "C", "C", "C", "C", "C", "C", "C", "C", "C", "C", "C", "C", "C", "C", "C", "C", "C", "C", "C", "C", "C", "C", "C", "C", "C", "C", "C", "C", "C", "C", "C", "C", "C", "C", "C", "C", "C", "C", "C", "La", "La", "La", "La", "La", "La", "La", "La", "La", "La", "La", "La"], "cartesian_positions_angstrom": [[1.94, 1.636, -13.746], [5.731, 1.638, -13.759], [0.034, 4.912, -13.71], [3.802, 4.9, -13.357], [0.024, 1.675, -10.72], [2.015, 4.947, -10.611], [3.807, 1.693, -10.603], [-1.977, 4.944, -10.6], [1.27, 0.718, -8.515], [6.281, 0.718, -8.519], [5.038, 2.917, -8.501], [2.514, 2.915, -8.505], [-0.002, 2.925, -8.476], [3.777, 5.087, -8.484], [3.775, 0.706, -8.412], [1.242, 5.09, -8.393], [-1.243, 5.089, -8.38], [-0.001, 1.449, -8.028], [2.513, 1.453, -8.016], [3.776, 3.637, -8.017], [5.039, 1.454, -8.015], [-1.257, 3.629, -7.993], [-2.518, 5.819, -7.994], [2.518, 5.818, -7.998], [1.258, 3.631, -7.998], [0.001, 5.812, -7.944], [-0.002, 1.452, -6.426], [2.514, 1.462, -6.42], [3.776, 3.63, -6.423], [-2.526, 5.821, -6.41], [2.522, 5.821, -6.414], [5.042, 1.462, -6.42], [-1.26, 3.63, -6.409], [1.262, 3.623, -6.41], [-0.001, 5.82, -6.388], [3.774, 6.544, -5.912], [1.258, 2.175, -5.912], [5.032, 4.359, -5.917], [-1.258, 2.182, -5.911], [3.778, 2.18, -5.915], [2.519, 4.36, -5.92], [2.513, 0.008, -5.908], [5.038, 0.008, -5.909], [0.003, 4.36, -5.907], [0.002, 0.006, -4.362], [-2.524, 4.364, -4.368], [2.519, 4.36, -4.369], [-1.257, 2.175, -4.361], [1.252, 2.18, -4.361], [5.034, 0.003, -4.364], [0.003, 4.362, -4.364], [3.779, 2.185, -4.364], [2.516, -0.002, -4.364], [5.039, 2.911, -3.854], [3.772, 5.092, -3.853], [6.293, 0.722, -3.849], [-0.004, 2.911, -3.849], [-1.261, 5.083, -3.853], [1.262, 0.728, -3.849], [2.516, 2.906, -3.854], [1.264, 5.09, -3.852], [3.774, 0.73, -3.853], [5.036, 2.907, -2.313], [3.777, 5.088, -2.313], [6.294, 0.727, -2.313], [0.0, 2.907, -2.313], [-1.259, 5.088, -2.313], [1.259, 0.727, -2.313], [2.518, 2.907, -2.313], [1.259, 5.088, -2.313], [3.777, 0.727, -2.313], [-1.259, 3.634, -1.799], [-2.518, 5.814, -1.799], [0.0, 1.454, -1.799], [1.259, 3.634, -1.799], [0.0, 5.814, -1.799], [2.518, 1.454, -1.799], [3.777, 3.634, -1.799], [2.518, 5.814, -1.799], [5.036, 1.454, -1.799], [-1.259, 3.634, -0.257], [-2.518, 5.814, -0.257], [0.0, 1.454, -0.257], [1.259, 3.634, -0.257], [0.0, 5.814, -0.257], [2.518, 1.454, -0.257], [3.777, 3.634, -0.257], [2.518, 5.814, -0.257], [5.036, 1.454, -0.257], [0.0, 4.361, 0.257], [-1.259, 6.541, 0.257], [1.259, 2.18, 0.257], [2.518, 4.361, 0.257], [1.259, 6.541, 0.257], [3.777, 2.18, 0.257], [5.036, 4.361, 0.257], [0.0, 0.0, 0.257], [-1.259, 2.18, 0.257], [0.0, 4.361, 1.799], [-1.259, 6.541, 1.799], [1.259, 2.18, 1.799], [2.518, 4.361, 1.799], [1.259, 6.541, 1.799], [3.777, 2.18, 1.799], [5.036, 4.361, 1.799], [0.0, 0.0, 1.799], [-1.259, 2.18, 1.799], [1.259, 5.088, 2.313], [3.777, 0.727, 2.313], [2.518, 2.907, 2.313], [3.777, 5.088, 2.313], [6.294, 0.727, 2.313], [5.036, 2.907, 2.313], [-1.259, 5.088, 2.313], [1.259, 0.727, 2.313], [0.0, 2.907, 2.313], [1.263, 5.085, 3.848], [3.772, 0.726, 3.848], [2.518, 2.911, 3.854], [3.774, 5.086, 3.854], [6.294, 0.729, 3.85], [5.039, 2.907, 3.853], [-1.259, 5.094, 3.854], [1.262, 0.726, 3.851], [0.0, 2.905, 3.851], [1.256, 3.636, 4.368], [2.521, 1.456, 4.365], [0.001, 1.45, 4.363], [2.516, 5.818, 4.364], [-2.521, 5.815, 4.368], [-1.256, 3.638, 4.362], [5.031, 1.45, 4.36], [0.008, 5.815, 4.361], [3.78, 3.632, 4.368], [-0.005, 1.451, 5.904], [2.521, 1.454, 5.907], [1.258, 3.64, 5.909], [2.516, 5.817, 5.915], [0.001, 5.813, 5.911], [3.777, 3.632, 5.916], [-2.515, 5.813, 5.918], [5.042, 1.451, 5.911], [-1.26, 3.637, 5.911], [1.255, 2.181, 6.386], [-1.25, 6.538, 6.415], [7.548, -0.004, 6.414], [3.788, 2.174, 6.413], [-0.003, 4.369, 6.415], [-2.518, 4.359, 6.422], [6.29, 2.181, 6.415], [2.52, 4.37, 6.414], [5.032, -0.0, 6.43], [1.253, 2.178, 7.933], [2.517, -0.0, 8.001], [3.774, 2.179, 7.998], [-0.006, -0.001, 8.0], [2.514, 4.363, 8.0], [-0.003, 4.364, 8.002], [-2.523, 4.36, 8.008], [6.289, 2.176, 8.0], [5.032, -0.0, 8.031], [2.495, 2.895, 8.385], [1.256, 0.744, 8.388], [0.013, 2.897, 8.385], [3.776, 5.087, 8.497], [5.032, 2.908, 8.496], [-1.266, 5.086, 8.499], [3.756, 0.736, 8.504], [1.256, 5.066, 8.506], [6.308, 0.735, 8.507], [3.187, 3.3, 10.601], [-2.539, 6.474, 10.607], [-0.697, 3.29, 10.601], [5.016, -0.008, 10.696], [4.999, 4.36, 13.518], [3.043, 1.108, 14.074], [6.864, 1.072, 14.115], [1.203, 4.329, 14.061], [-0.43, 5.366, 16.777], [1.402, 2.127, 17.005], [3.346, 5.358, 16.8], [5.21, 2.128, 16.813]]}, "structure_relaxed_in_r2scan": {"lattice_angstrom": [[7.553, 0.0, 0.0], [-3.777, 6.541, 0.0], [-0.229, 2.897, 33.721]], "species": ["La", "La", "La", "La", "La", "La", "La", "La", "C", "C", "C", "C", "C", "C", "C", "C", "C", "C", "C", "C", "C", "C", "C", "C", "C", "C", "C", "C", "C", "C", "C", "C", "C", "C", "C", "C", "C", "C", "C", "C", "C", "C", "C", "C", "C", "C", "C", "C", "C", "C", "C", "C", "C", "C", "C", "C", "C", "C", "C", "C", "C", "C", "C", "C", "C", "C", "C", "C", "C", "C", "C", "C", "C", "C", "C", "C", "C", "C", "C", "C", "C", "C", "C", "C", "C", "C", "C", "C", "C", "C", "C", "C", "C", "C", "C", "C", "C", "C", "C", "C", "C", "C", "C", "C", "C", "C", "C", "C", "C", "C", "C", "C", "C", "C", "C", "C", "C", "C", "C", "C", "C", "C", "C", "C", "C", "C", "C", "C", "C", "C", "C", "C", "C", "C", "C", "C", "C", "C", "C", "C", "C", "C", "C", "C", "C", "C", "C", "C", "C", "C", "C", "C", "C", "C", "C", "C", "C", "C", "C", "C", "C", "C", "C", "C", "C", "C", "C", "C", "C", "C", "La", "La", "La", "La", "La", "La", "La", "La", "La", "La", "La", "La"], "cartesian_positions_angstrom": [[1.951, 1.13, -13.95], [5.806, 1.155, -13.991], [-0.056, 4.502, -13.608], [3.733, 4.426, -13.479], [-0.004, 1.673, -10.635], [1.972, 4.96, -10.576], [3.792, 1.746, -10.537], [-2.034, 4.951, -10.567], [1.273, 0.718, -8.502], [6.273, 0.715, -8.503], [5.04, 2.919, -8.486], [2.508, 2.914, -8.486], [-0.001, 2.939, -8.471], [3.774, 5.084, -8.479], [3.777, 0.707, -8.396], [1.24, 5.095, -8.38], [-1.244, 5.098, -8.385], [-0.004, 1.456, -8.036], [2.511, 1.454, -8.012], [3.772, 3.636, -8.029], [5.039, 1.458, -8.01], [-1.257, 3.639, -7.999], [-2.526, 5.823, -7.997], [2.52, 5.819, -7.996], [1.254, 3.636, -7.995], [-0.001, 5.816, -7.958], [0.0, 1.456, -6.437], [2.514, 1.458, -6.417], [3.775, 3.634, -6.424], [-2.521, 5.817, -6.413], [2.522, 5.82, -6.414], [5.033, 1.458, -6.416], [-1.264, 3.63, -6.414], [1.26, 3.633, -6.413], [0.001, 5.817, -6.391], [3.777, 6.547, -5.925], [1.256, 2.184, -5.922], [5.032, 4.361, -5.918], [-1.26, 2.181, -5.925], [3.773, 2.185, -5.919], [2.518, 4.363, -5.919], [2.517, 0.004, -5.909], [5.036, 0.003, -5.906], [-0.004, 4.358, -5.909], [0.001, 0.004, -4.369], [-2.518, 4.362, -4.364], [2.517, 4.362, -4.366], [-1.258, 2.18, -4.369], [1.258, 2.179, -4.367], [5.036, 0.002, -4.36], [-0.002, 4.361, -4.364], [3.776, 2.181, -4.364], [2.516, 0.003, -4.363], [5.034, 2.908, -3.856], [3.776, 5.09, -3.858], [6.295, 0.729, -3.855], [-0.001, 2.908, -3.856], [-1.26, 5.09, -3.854], [1.259, 0.728, -3.854], [2.518, 2.909, -3.856], [1.257, 5.088, -3.854], [3.776, 0.729, -3.853], [5.036, 2.907, -2.313], [3.777, 5.088, -2.313], [6.294, 0.727, -2.313], [0.0, 2.907, -2.313], [-1.259, 5.088, -2.313], [1.259, 0.727, -2.313], [2.518, 2.907, -2.313], [1.259, 5.088, -2.313], [3.777, 0.727, -2.313], [-1.259, 3.634, -1.799], [-2.518, 5.814, -1.799], [0.0, 1.454, -1.799], [1.259, 3.634, -1.799], [0.0, 5.814, -1.799], [2.518, 1.454, -1.799], [3.777, 3.634, -1.799], [2.518, 5.814, -1.799], [5.036, 1.454, -1.799], [-1.259, 3.634, -0.257], [-2.518, 5.814, -0.257], [0.0, 1.454, -0.257], [1.259, 3.634, -0.257], [0.0, 5.814, -0.257], [2.518, 1.454, -0.257], [3.777, 3.634, -0.257], [2.518, 5.814, -0.257], [5.036, 1.454, -0.257], [0.0, 4.361, 0.257], [-1.259, 6.541, 0.257], [1.259, 2.18, 0.257], [2.518, 4.361, 0.257], [1.259, 6.541, 0.257], [3.777, 2.18, 0.257], [5.036, 4.361, 0.257], [0.0, 0.0, 0.257], [-1.259, 2.18, 0.257], [0.0, 4.361, 1.799], [-1.259, 6.541, 1.799], [1.259, 2.18, 1.799], [2.518, 4.361, 1.799], [1.259, 6.541, 1.799], [3.777, 2.18, 1.799], [5.036, 4.361, 1.799], [0.0, 0.0, 1.799], [-1.259, 2.18, 1.799], [1.259, 5.088, 2.313], [3.777, 0.727, 2.313], [2.518, 2.907, 2.313], [3.777, 5.088, 2.313], [6.294, 0.727, 2.313], [5.036, 2.907, 2.313], [-1.259, 5.088, 2.313], [1.259, 0.727, 2.313], [0.0, 2.907, 2.313], [1.261, 5.087, 3.854], [3.78, 0.725, 3.854], [2.521, 2.905, 3.855], [3.778, 5.088, 3.855], [6.295, 0.724, 3.855], [5.039, 2.905, 3.856], [-1.256, 5.085, 3.859], [1.261, 0.725, 3.853], [0.003, 2.906, 3.853], [1.26, 3.635, 4.363], [2.521, 1.45, 4.364], [-0.0, 1.451, 4.361], [2.517, 5.814, 4.369], [-2.517, 5.814, 4.366], [-1.255, 3.63, 4.369], [5.037, 1.45, 4.368], [0.005, 5.815, 4.369], [3.78, 3.634, 4.365], [-0.002, 1.448, 5.907], [2.522, 1.449, 5.908], [1.263, 3.633, 5.909], [2.521, 5.812, 5.925], [0.004, 5.812, 5.925], [3.785, 3.634, 5.917], [-2.513, 5.81, 5.919], [5.037, 1.451, 5.925], [-1.255, 3.632, 5.923], [1.258, 2.176, 6.388], [-1.253, 6.534, 6.417], [7.554, -0.006, 6.416], [3.782, 2.18, 6.414], [0.002, 4.362, 6.419], [-2.511, 4.359, 6.425], [6.292, 2.177, 6.419], [2.524, 4.362, 6.414], [5.038, -0.001, 6.442], [1.262, 2.173, 7.951], [2.525, -0.004, 8.001], [3.784, 2.172, 7.998], [-0.001, -0.004, 8.005], [2.522, 4.359, 7.998], [0.008, 4.359, 8.008], [-2.513, 4.357, 8.028], [6.3, 2.172, 8.008], [5.043, -0.006, 8.044], [2.503, 2.89, 8.376], [1.265, 0.742, 8.384], [0.028, 2.891, 8.391], [3.783, 5.082, 8.487], [5.037, 2.905, 8.488], [-1.256, 5.087, 8.495], [3.754, 0.737, 8.492], [1.268, 5.055, 8.499], [6.32, 0.734, 8.507], [3.174, 3.336, 10.543], [-2.601, 6.491, 10.569], [-0.762, 3.3, 10.552], [4.933, -0.022, 10.636], [4.952, 4.26, 13.506], [3.092, 0.917, 14.006], [6.688, 0.892, 14.052], [1.182, 4.015, 13.933], [-0.345, 5.321, 16.807], [1.33, 2.012, 16.997], [3.324, 5.323, 16.838], [5.114, 2.228, 16.81]]}}, {"contact_face": "(111)", "contact_strains_percent": [2.9, 2.9], "area_angstrom2": 38.4, "formula": "C140La15", "electron_barrier_eV": 3.88, "hole_barrier_eV": 1.41, "interface_energy_J_per_m2": 2.08, "k_mesh": [6, 6, 1], "largest_force_eV_per_angstrom": 0.241, "relaxation_settled": true, "thickest_mixed_layer_angstrom": 0.0, "contact_atoms": 15, "contact_atoms_over_3.6_angstrom_from_the_semiconductors": 9, "structure_from_the_learned_potential": {"lattice_angstrom": [[-1.259, 6.541, 0.0], [-5.035, -4.361, 0.0], [1.669, -0.067, 35.475]], "species": ["La", "La", "La", "La", "La", "La", "C", "C", "C", "C", "C", "C", "C", "C", "C", "C", "C", "C", "C", "C", "C", "C", "C", "C", "C", "C", "C", "C", "C", "C", "C", "C", "C", "C", "C", "C", "C", "C", "C", "C", "C", "C", "C", "C", "C", "C", "C", "C", "C", "C", "C", "C", "C", "C", "C", "C", "C", "C", "C", "C", "C", "C", "C", "C", "C", "C", "C", "C", "C", "C", "C", "C", "C", "C", "C", "C", "C", "C", "C", "C", "C", "C", "C", "C", "C", "C", "C", "C", "C", "C", "C", "C", "C", "C", "C", "C", "C", "C", "C", "C", "C", "C", "C", "C", "C", "C", "C", "C", "C", "C", "C", "C", "C", "C", "C", "C", "C", "C", "C", "C", "C", "C", "C", "C", "C", "C", "C", "C", "C", "C", "C", "C", "C", "C", "C", "C", "C", "C", "C", "C", "C", "C", "C", "C", "C", "C", "La", "La", "La", "La", "La", "La", "La", "La", "La"], "cartesian_positions_angstrom": [[-2.518, 0.05, -16.084], [-1.262, 3.689, -16.004], [-5.033, 2.957, -15.809], [-4.607, 0.817, -12.671], [-0.768, 1.417, -12.663], [-3.432, 4.337, -12.668], [-2.518, -0.0, -10.59], [-3.776, 2.197, -10.541], [-3.794, -2.189, -10.541], [-6.285, 2.168, -10.542], [-5.042, -0.017, -10.473], [-1.272, 2.193, -10.468], [-2.504, 4.364, -10.469], [-3.77, 0.728, -10.066], [-2.525, -1.45, -10.065], [-1.261, 0.719, -10.065], [-5.038, 2.905, -10.059], [-2.522, 2.908, -10.034], [-5.036, -1.457, -10.035], [-1.257, 5.087, -10.036], [-1.261, 0.719, -8.473], [-3.769, 0.729, -8.473], [-2.526, -1.45, -8.473], [-5.038, 2.906, -8.471], [-2.527, 2.909, -8.457], [-1.255, 5.097, -8.458], [-5.03, -1.46, -8.457], [-3.776, -0.727, -7.963], [-1.261, -0.727, -7.966], [-2.518, 1.454, -7.966], [-1.258, 3.636, -7.961], [-3.783, 3.634, -7.964], [-5.038, -2.911, -7.963], [-5.031, 1.454, -7.963], [-3.778, -0.721, -6.417], [-1.261, -0.726, -6.42], [-2.519, 1.455, -6.419], [-1.258, 3.633, -6.417], [-3.78, 3.642, -6.419], [-5.039, -2.91, -6.417], [-5.033, 1.457, -6.418], [-0.002, -0.002, -5.905], [-1.26, 2.179, -5.905], [-5.037, 0.004, -5.905], [-3.777, 2.186, -5.907], [-2.518, 0.003, -5.905], [-3.78, -2.177, -5.907], [-2.518, 4.362, -5.907], [-1.259, 2.18, -4.365], [-6.295, 2.181, -4.366], [-5.036, 0.001, -4.365], [-3.778, 2.184, -4.366], [-2.519, 0.004, -4.365], [-3.777, -2.178, -4.366], [-2.519, 4.362, -4.367], [-5.036, -1.452, -3.852], [-1.26, 5.089, -3.852], [-3.779, 0.731, -3.851], [-5.037, 2.91, -3.852], [-1.259, 0.727, -3.85], [-2.518, 2.908, -3.853], [-2.518, -1.45, -3.852], [-5.036, -1.454, -2.313], [-1.259, 5.088, -2.313], [-3.777, 0.727, -2.313], [-5.036, 2.907, -2.313], [-1.259, 0.727, -2.313], [-2.518, 2.907, -2.313], [-2.518, -1.454, -2.313], [-3.777, -0.727, -1.799], [-5.036, 1.454, -1.799], [-2.518, 1.454, -1.799], [-3.777, 3.634, -1.799], [-5.036, -2.907, -1.799], [-1.259, 3.634, -1.799], [-1.259, -0.727, -1.799], [-3.777, -0.727, -0.257], [-5.036, 1.454, -0.257], [-2.518, 1.454, -0.257], [-3.777, 3.634, -0.257], [-5.036, -2.907, -0.257], [-1.259, 3.634, -0.257], [-1.259, -0.727, -0.257], [-2.518, 0.0, 0.257], [-3.777, 2.18, 0.257], [-1.259, 2.18, 0.257], [-2.518, 4.361, 0.257], [-3.777, -2.18, 0.257], [-5.036, 0.0, 0.257], [-1.259, 6.541, 0.257], [-2.518, 0.0, 1.799], [-3.777, 2.18, 1.799], [-1.259, 2.18, 1.799], [-2.518, 4.361, 1.799], [-3.777, -2.18, 1.799], [-5.036, 0.0, 1.799], [-1.259, 6.541, 1.799], [-1.259, 0.727, 2.313], [-2.518, 2.907, 2.313], [-5.036, -1.454, 2.313], [-1.259, 5.088, 2.313], [-2.518, -1.454, 2.313], [-3.777, 0.727, 2.313], [-5.036, 2.907, 2.313], [-1.258, 0.721, 3.851], [-2.521, 2.906, 3.852], [-5.038, -1.455, 3.851], [-1.261, 5.087, 3.851], [-2.518, -1.456, 3.852], [-3.774, 0.726, 3.852], [-5.035, 2.912, 3.852], [-3.777, 3.633, 4.367], [-1.26, -0.732, 4.365], [-5.036, 1.457, 4.359], [-1.264, 3.633, 4.362], [-3.777, -0.727, 4.361], [-2.514, 1.451, 4.364], [-5.038, -2.907, 4.362], [-1.257, -0.731, 5.91], [-5.033, 1.451, 5.905], [-3.78, 3.634, 5.911], [-1.263, 3.627, 5.908], [-2.513, 1.448, 5.911], [-3.777, -0.726, 5.91], [-5.035, -2.908, 5.906], [-5.042, -0.01, 6.405], [-3.766, 2.182, 6.402], [-0.003, 0.005, 6.402], [-2.51, -0.008, 6.417], [-1.255, 2.176, 6.417], [-3.778, -2.175, 6.415], [-2.525, 4.354, 6.415], [-3.775, 2.179, 7.977], [-5.04, -0.004, 7.979], [-5.035, -4.36, 7.976], [-2.511, -0.004, 8.008], [-1.261, 2.175, 8.005], [-3.778, -2.176, 8.008], [-2.522, 4.356, 8.008], [-3.793, 0.724, 8.409], [-5.028, 2.891, 8.412], [-1.252, 5.1, 8.413], [-1.242, 0.726, 8.49], [-2.521, 2.89, 8.49], [-5.049, -1.447, 8.49], [-2.518, -1.456, 8.536], [-4.236, -2.845, 10.618], [-2.858, 0.715, 10.616], [-1.727, 4.285, 10.616], [-0.87, -0.005, 13.94], [-3.334, 2.929, 13.942], [-4.601, -0.781, 13.925], [-1.696, 4.332, 16.723], [-2.95, 0.733, 16.72], [-4.183, -2.907, 16.728]]}, "structure_relaxed_in_r2scan": {"lattice_angstrom": [[-1.259, 6.541, 0.0], [-5.035, -4.361, 0.0], [1.63, -0.029, 35.578]], "species": ["La", "La", "La", "La", "La", "La", "C", "C", "C", "C", "C", "C", "C", "C", "C", "C", "C", "C", "C", "C", "C", "C", "C", "C", "C", "C", "C", "C", "C", "C", "C", "C", "C", "C", "C", "C", "C", "C", "C", "C", "C", "C", "C", "C", "C", "C", "C", "C", "C", "C", "C", "C", "C", "C", "C", "C", "C", "C", "C", "C", "C", "C", "C", "C", "C", "C", "C", "C", "C", "C", "C", "C", "C", "C", "C", "C", "C", "C", "C", "C", "C", "C", "C", "C", "C", "C", "C", "C", "C", "C", "C", "C", "C", "C", "C", "C", "C", "C", "C", "C", "C", "C", "C", "C", "C", "C", "C", "C", "C", "C", "C", "C", "C", "C", "C", "C", "C", "C", "C", "C", "C", "C", "C", "C", "C", "C", "C", "C", "C", "C", "C", "C", "C", "C", "C", "C", "C", "C", "C", "C", "C", "C", "C", "C", "C", "C", "La", "La", "La", "La", "La", "La", "La", "La", "La"], "cartesian_positions_angstrom": [[-2.559, 0.11, -15.981], [-1.348, 3.632, -15.899], [-5.131, 2.998, -15.602], [-4.629, 0.859, -12.636], [-0.722, 1.459, -12.618], [-3.456, 4.347, -12.636], [-2.52, 0.001, -10.573], [-3.773, 2.193, -10.535], [-3.79, -2.184, -10.534], [-6.288, 2.173, -10.537], [-5.046, -0.017, -10.466], [-1.276, 2.194, -10.455], [-2.499, 4.362, -10.466], [-3.772, 0.725, -10.07], [-2.522, -1.445, -10.071], [-1.266, 0.718, -10.065], [-5.037, 2.906, -10.077], [-2.525, 2.91, -10.044], [-5.038, -1.457, -10.054], [-1.258, 5.09, -10.054], [-1.257, 0.728, -8.476], [-3.779, 0.73, -8.478], [-2.521, -1.453, -8.478], [-5.034, 2.908, -8.474], [-2.524, 2.903, -8.462], [-1.261, 5.089, -8.464], [-5.034, -1.455, -8.464], [-3.775, -0.726, -7.976], [-1.26, -0.723, -7.976], [-2.522, 1.449, -7.972], [-1.262, 3.632, -7.965], [-3.779, 3.634, -7.973], [-5.032, -2.909, -7.974], [-5.039, 1.456, -7.976], [-3.776, -0.725, -6.422], [-1.26, -0.726, -6.424], [-2.516, 1.454, -6.422], [-1.263, 3.637, -6.417], [-3.778, 3.636, -6.423], [-5.038, -2.908, -6.422], [-5.034, 1.453, -6.424], [0.001, -0.001, -5.914], [-1.259, 2.182, -5.908], [-5.036, -0.001, -5.912], [-3.777, 2.18, -5.914], [-2.517, 0.001, -5.915], [-3.778, -2.181, -5.915], [-2.522, 4.365, -5.908], [-1.259, 2.179, -4.364], [-6.294, 2.181, -4.369], [-5.031, 0.004, -4.368], [-3.776, 2.184, -4.371], [-2.519, -0.003, -4.372], [-3.782, -2.18, -4.372], [-2.519, 4.364, -4.364], [-5.037, -1.45, -3.854], [-1.257, 5.088, -3.855], [-3.772, 0.73, -3.855], [-5.035, 2.908, -3.855], [-1.261, 0.724, -3.856], [-2.518, 2.908, -3.854], [-2.523, -1.456, -3.855], [-5.036, -1.454, -2.313], [-1.259, 5.088, -2.313], [-3.777, 0.727, -2.313], [-5.036, 2.907, -2.313], [-1.259, 0.727, -2.313], [-2.518, 2.907, -2.313], [-2.518, -1.454, -2.313], [-3.777, -0.727, -1.799], [-5.036, 1.454, -1.799], [-2.518, 1.454, -1.799], [-3.777, 3.634, -1.799], [-5.036, -2.907, -1.799], [-1.259, 3.634, -1.799], [-1.259, -0.727, -1.799], [-3.777, -0.727, -0.257], [-5.036, 1.454, -0.257], [-2.518, 1.454, -0.257], [-3.777, 3.634, -0.257], [-5.036, -2.907, -0.257], [-1.259, 3.634, -0.257], [-1.259, -0.727, -0.257], [-2.518, 0.0, 0.257], [-3.777, 2.18, 0.257], [-1.259, 2.18, 0.257], [-2.518, 4.361, 0.257], [-3.777, -2.18, 0.257], [-5.036, 0.0, 0.257], [-1.259, 6.541, 0.257], [-2.518, 0.0, 1.799], [-3.777, 2.18, 1.799], [-1.259, 2.18, 1.799], [-2.518, 4.361, 1.799], [-3.777, -2.18, 1.799], [-5.036, 0.0, 1.799], [-1.259, 6.541, 1.799], [-1.259, 0.727, 2.313], [-2.518, 2.907, 2.313], [-5.036, -1.454, 2.313], [-1.259, 5.088, 2.313], [-2.518, -1.454, 2.313], [-3.777, 0.727, 2.313], [-5.036, 2.907, 2.313], [-1.259, 0.727, 3.856], [-2.516, 2.908, 3.856], [-5.034, -1.453, 3.857], [-1.26, 5.088, 3.856], [-2.518, -1.454, 3.856], [-3.775, 0.727, 3.856], [-5.035, 2.908, 3.856], [-3.776, 3.634, 4.366], [-1.26, -0.728, 4.368], [-5.035, 1.453, 4.362], [-1.258, 3.634, 4.367], [-3.774, -0.726, 4.367], [-2.516, 1.453, 4.367], [-5.035, -2.906, 4.366], [-1.261, -0.725, 5.921], [-5.038, 1.453, 5.91], [-3.773, 3.634, 5.918], [-1.26, 3.631, 5.918], [-2.516, 1.456, 5.918], [-3.778, -0.73, 5.919], [-5.036, -2.903, 5.918], [-5.036, -0.004, 6.409], [-3.776, 2.18, 6.408], [-0.003, 0.004, 6.41], [-2.518, 0.001, 6.419], [-1.258, 2.18, 6.418], [-3.775, -2.18, 6.423], [-2.518, 4.36, 6.422], [-3.772, 2.178, 7.994], [-5.036, -0.0, 8.001], [-5.034, -4.358, 8.0], [-2.514, -0.004, 8.009], [-1.259, 2.181, 8.021], [-3.773, -2.174, 8.01], [-2.524, 4.362, 8.011], [-3.791, 0.727, 8.402], [-5.024, 2.891, 8.411], [-1.25, 5.104, 8.41], [-1.247, 0.729, 8.481], [-2.524, 2.894, 8.478], [-5.043, -1.444, 8.486], [-2.517, -1.453, 8.515], [-4.266, -2.834, 10.583], [-2.837, 0.659, 10.584], [-1.738, 4.227, 10.575], [-0.95, -0.023, 13.8], [-3.408, 2.907, 13.817], [-4.675, -0.711, 13.711], [-1.729, 4.269, 16.799], [-3.084, 0.729, 16.784], [-4.219, -2.805, 16.697]]}}, {"contact_face": "(111)", "contact_strains_percent": [2.9, 2.9], "area_angstrom2": 38.4, "formula": "C154La15", "electron_barrier_eV": 3.86, "hole_barrier_eV": 1.44, "interface_energy_J_per_m2": 2.06, "k_mesh": [6, 6, 1], "largest_force_eV_per_angstrom": 0.182, "relaxation_settled": true, "thickest_mixed_layer_angstrom": 0.0, "contact_atoms": 15, "contact_atoms_over_3.6_angstrom_from_the_semiconductors": 9, "structure_from_the_learned_potential": {"lattice_angstrom": [[-1.259, 6.541, 0.0], [-5.035, -4.361, 0.0], [1.707, -1.714, 37.617]], "species": ["La", "La", "La", "La", "La", "La", "C", "C", "C", "C", "C", "C", "C", "C", "C", "C", "C", "C", "C", "C", "C", "C", "C", "C", "C", "C", "C", "C", "C", "C", "C", "C", "C", "C", "C", "C", "C", "C", "C", "C", "C", "C", "C", "C", "C", "C", "C", "C", "C", "C", "C", "C", "C", "C", "C", "C", "C", "C", "C", "C", "C", "C", "C", "C", "C", "C", "C", "C", "C", "C", "C", "C", "C", "C", "C", "C", "C", "C", "C", "C", "C", "C", "C", "C", "C", "C", "C", "C", "C", "C", "C", "C", "C", "C", "C", "C", "C", "C", "C", "C", "C", "C", "C", "C", "C", "C", "C", "C", "C", "C", "C", "C", "C", "C", "C", "C", "C", "C", "C", "C", "C", "C", "C", "C", "C", "C", "C", "C", "C", "C", "C", "C", "C", "C", "C", "C", "C", "C", "C", "C", "C", "C", "C", "C", "C", "C", "C", "C", "C", "C", "C", "C", "C", "C", "C", "C", "C", "C", "C", "C", "La", "La", "La", "La", "La", "La", "La", "La", "La"], "cartesian_positions_angstrom": [[-3.164, 2.033, -15.948], [-1.734, 6.219, -15.914], [-3.874, -1.488, -15.931], [-4.567, 0.805, -12.67], [-0.802, 1.397, -12.661], [-3.435, 4.388, -12.667], [-2.516, 0.002, -10.592], [-3.79, -2.186, -10.546], [-3.771, 2.196, -10.551], [-6.279, 2.172, -10.547], [-5.046, -0.013, -10.476], [-1.264, 2.195, -10.467], [-2.501, 4.359, -10.47], [-2.522, -1.45, -10.065], [-3.772, 0.731, -10.067], [-1.255, 0.719, -10.064], [-5.031, 2.908, -10.066], [-1.257, 5.09, -10.037], [-5.032, -1.454, -10.035], [-2.519, 2.907, -10.035], [-2.525, -1.449, -8.476], [-3.772, 0.73, -8.476], [-1.26, 0.72, -8.475], [-5.04, 2.909, -8.479], [-1.259, 5.098, -8.461], [-5.03, -1.458, -8.46], [-2.522, 2.907, -8.461], [-2.518, 1.453, -7.969], [-3.776, -0.724, -7.969], [-5.036, -2.91, -7.966], [-5.034, 1.459, -7.968], [-3.781, 3.634, -7.97], [-1.263, -0.726, -7.967], [-1.258, 3.638, -7.963], [-2.515, 1.452, -6.42], [-5.038, -2.91, -6.418], [-3.781, -0.725, -6.42], [-5.034, 1.458, -6.42], [-3.777, 3.634, -6.421], [-1.265, -0.726, -6.418], [-1.258, 3.637, -6.419], [-1.26, 2.183, -5.908], [-3.776, -2.181, -5.909], [-5.037, 0.006, -5.906], [-2.518, 4.361, -5.908], [-6.296, 2.179, -5.908], [-3.775, 2.178, -5.906], [-2.522, 0.001, -5.906], [-1.257, 2.18, -4.367], [-3.778, -2.182, -4.369], [-3.774, 2.182, -4.364], [-2.52, -0.001, -4.367], [-5.037, 0.001, -4.366], [-2.519, 4.362, -4.367], [-6.297, 2.183, -4.367], [-5.034, -1.454, -3.854], [-1.26, 5.091, -3.854], [-3.777, 0.727, -3.853], [-5.035, 2.907, -3.855], [-1.263, 0.727, -3.853], [-2.515, 2.907, -3.854], [-2.521, -1.455, -3.854], [-5.036, -1.454, -2.313], [-1.259, 5.088, -2.313], [-3.777, 0.727, -2.313], [-5.036, 2.907, -2.313], [-1.259, 0.727, -2.313], [-2.518, 2.907, -2.313], [-2.518, -1.454, -2.313], [-3.777, -0.727, -1.799], [-5.036, 1.454, -1.799], [-2.518, 1.454, -1.799], [-3.777, 3.634, -1.799], [-5.036, -2.907, -1.799], [-1.259, 3.634, -1.799], [-1.259, -0.727, -1.799], [-3.777, -0.727, -0.257], [-5.036, 1.454, -0.257], [-2.518, 1.454, -0.257], [-3.777, 3.634, -0.257], [-5.036, -2.907, -0.257], [-1.259, 3.634, -0.257], [-1.259, -0.727, -0.257], [-2.518, 0.0, 0.257], [-3.777, 2.18, 0.257], [-1.259, 2.18, 0.257], [-2.518, 4.361, 0.257], [-3.777, -2.18, 0.257], [-5.036, 0.0, 0.257], [-1.259, 6.541, 0.257], [-2.518, 0.0, 1.799], [-3.777, 2.18, 1.799], [-1.259, 2.18, 1.799], [-2.518, 4.361, 1.799], [-3.777, -2.18, 1.799], [-5.036, 0.0, 1.799], [-1.259, 6.541, 1.799], [-1.259, 0.727, 2.313], [-2.518, 2.907, 2.313], [-5.036, -1.454, 2.313], [-1.259, 5.088, 2.313], [-2.518, -1.454, 2.313], [-3.777, 0.727, 2.313], [-5.036, 2.907, 2.313], [-1.256, 0.725, 3.852], [-2.517, 2.91, 3.854], [-5.036, -1.455, 3.854], [-1.257, 5.082, 3.854], [-2.52, -1.454, 3.851], [-3.778, 0.729, 3.853], [-5.037, 2.907, 3.854], [-1.258, -0.73, 4.367], [-1.258, 3.63, 4.367], [-5.037, 1.454, 4.363], [-5.035, -2.908, 4.367], [-3.778, 3.634, 4.365], [-3.778, -0.725, 4.366], [-2.516, 1.453, 4.366], [-1.258, 3.633, 5.905], [-1.264, -0.729, 5.907], [-5.035, -2.908, 5.907], [-3.778, 3.633, 5.907], [-3.776, -0.729, 5.907], [-5.034, 1.452, 5.902], [-2.522, 1.454, 5.908], [-3.778, -2.183, 6.42], [-2.521, 0.0, 6.418], [-2.517, 4.361, 6.42], [-1.261, 2.181, 6.417], [-3.778, 2.18, 6.419], [-5.036, -0.001, 6.418], [-6.294, 2.174, 6.414], [-2.523, -0.003, 7.964], [-6.29, 2.176, 7.962], [-3.774, -2.183, 7.969], [-3.774, 2.185, 7.969], [-1.26, 2.184, 7.966], [-2.52, 4.361, 7.971], [-5.035, -0.002, 7.965], [-1.258, 0.725, 8.449], [-3.787, 0.728, 8.469], [-5.032, -1.45, 8.471], [-1.255, 5.079, 8.471], [-2.522, -1.46, 8.475], [-2.52, 2.915, 8.474], [-5.029, 2.906, 8.477], [-1.258, 0.728, 10.005], [-5.034, -1.448, 10.053], [-3.778, 0.724, 10.051], [-1.25, 5.087, 10.053], [-2.512, 2.904, 10.063], [-2.515, -1.45, 10.065], [-5.037, 2.91, 10.066], [-5.049, -2.919, 10.461], [-2.499, 1.447, 10.461], [-1.258, -0.71, 10.462], [-1.251, 3.621, 10.544], [-3.766, -0.715, 10.544], [-5.045, 1.457, 10.545], [-3.771, 3.634, 10.588], [-4.556, -2.134, 12.672], [-2.065, 4.998, 12.668], [-3.43, 1.453, 12.662], [-3.069, -0.884, 15.916], [-5.476, 2.21, 15.955], [-1.603, 2.904, 15.956], [-3.287, 1.262, 18.6], [-2.015, 4.862, 18.631], [-4.554, -2.351, 18.965]]}, "structure_relaxed_in_r2scan": {"lattice_angstrom": [[-1.259, 6.541, 0.0], [-5.035, -4.361, 0.0], [1.88, -1.648, 37.673]], "species": ["La", "La", "La", "La", "La", "La", "C", "C", "C", "C", "C", "C", "C", "C", "C", "C", "C", "C", "C", "C", "C", "C", "C", "C", "C", "C", "C", "C", "C", "C", "C", "C", "C", "C", "C", "C", "C", "C", "C", "C", "C", "C", "C", "C", "C", "C", "C", "C", "C", "C", "C", "C", "C", "C", "C", "C", "C", "C", "C", "C", "C", "C", "C", "C", "C", "C", "C", "C", "C", "C", "C", "C", "C", "C", "C", "C", "C", "C", "C", "C", "C", "C", "C", "C", "C", "C", "C", "C", "C", "C", "C", "C", "C", "C", "C", "C", "C", "C", "C", "C", "C", "C", "C", "C", "C", "C", "C", "C", "C", "C", "C", "C", "C", "C", "C", "C", "C", "C", "C", "C", "C", "C", "C", "C", "C", "C", "C", "C", "C", "C", "C", "C", "C", "C", "C", "C", "C", "C", "C", "C", "C", "C", "C", "C", "C", "C", "C", "C", "C", "C", "C", "C", "C", "C", "C", "C", "C", "C", "C", "C", "La", "La", "La", "La", "La", "La", "La", "La", "La"], "cartesian_positions_angstrom": [[-2.975, 2.084, -15.883], [-1.68, 5.95, -15.863], [-4.062, -1.413, -15.934], [-4.547, 0.838, -12.636], [-0.784, 1.32, -12.632], [-3.467, 4.398, -12.628], [-2.518, -0.002, -10.572], [-3.791, -2.184, -10.53], [-3.772, 2.194, -10.54], [-6.288, 2.168, -10.536], [-5.045, -0.016, -10.468], [-1.27, 2.196, -10.47], [-2.503, 4.36, -10.458], [-2.524, -1.45, -10.063], [-3.772, 0.727, -10.067], [-1.263, 0.719, -10.064], [-5.037, 2.906, -10.076], [-1.258, 5.087, -10.051], [-5.038, -1.456, -10.056], [-2.522, 2.908, -10.05], [-2.525, -1.455, -8.473], [-3.771, 0.731, -8.477], [-1.26, 0.721, -8.477], [-5.037, 2.906, -8.473], [-1.256, 5.093, -8.464], [-5.033, -1.458, -8.465], [-2.518, 2.906, -8.464], [-2.517, 1.454, -7.972], [-3.779, -0.726, -7.975], [-5.036, -2.912, -7.976], [-5.032, 1.455, -7.974], [-3.778, 3.63, -7.976], [-1.261, -0.73, -7.976], [-1.256, 3.635, -7.969], [-2.515, 1.455, -6.42], [-5.034, -2.907, -6.424], [-3.773, -0.727, -6.422], [-5.037, 1.456, -6.422], [-3.779, 3.634, -6.425], [-1.262, -0.729, -6.424], [-1.257, 3.636, -6.422], [-1.256, 2.182, -5.91], [-3.776, -2.181, -5.91], [-5.032, 0.001, -5.914], [-2.519, 4.359, -5.913], [-6.298, 2.181, -5.914], [-3.777, 2.18, -5.914], [-2.516, 0.001, -5.911], [-1.26, 2.181, -4.367], [-3.776, -2.178, -4.366], [-3.777, 2.179, -4.37], [-2.517, 0.002, -4.368], [-5.037, 0.002, -4.37], [-2.518, 4.361, -4.369], [-6.293, 2.181, -4.37], [-5.036, -1.452, -3.855], [-1.26, 5.089, -3.855], [-3.777, 0.725, -3.854], [-5.034, 2.908, -3.855], [-1.257, 0.727, -3.855], [-2.52, 2.907, -3.855], [-2.516, -1.452, -3.854], [-5.036, -1.454, -2.313], [-1.259, 5.088, -2.313], [-3.777, 0.727, -2.313], [-5.036, 2.907, -2.313], [-1.259, 0.727, -2.313], [-2.518, 2.907, -2.313], [-2.518, -1.454, -2.313], [-3.777, -0.727, -1.799], [-5.036, 1.454, -1.799], [-2.518, 1.454, -1.799], [-3.777, 3.634, -1.799], [-5.036, -2.907, -1.799], [-1.259, 3.634, -1.799], [-1.259, -0.727, -1.799], [-3.777, -0.727, -0.257], [-5.036, 1.454, -0.257], [-2.518, 1.454, -0.257], [-3.777, 3.634, -0.257], [-5.036, -2.907, -0.257], [-1.259, 3.634, -0.257], [-1.259, -0.727, -0.257], [-2.518, 0.0, 0.257], [-3.777, 2.18, 0.257], [-1.259, 2.18, 0.257], [-2.518, 4.361, 0.257], [-3.777, -2.18, 0.257], [-5.036, 0.0, 0.257], [-1.259, 6.541, 0.257], [-2.518, 0.0, 1.799], [-3.777, 2.18, 1.799], [-1.259, 2.18, 1.799], [-2.518, 4.361, 1.799], [-3.777, -2.18, 1.799], [-5.036, 0.0, 1.799], [-1.259, 6.541, 1.799], [-1.259, 0.727, 2.313], [-2.518, 2.907, 2.313], [-5.036, -1.454, 2.313], [-1.259, 5.088, 2.313], [-2.518, -1.454, 2.313], [-3.777, 0.727, 2.313], [-5.036, 2.907, 2.313], [-1.259, 0.727, 3.855], [-2.519, 2.908, 3.855], [-5.034, -1.453, 3.854], [-1.258, 5.087, 3.854], [-2.517, -1.455, 3.855], [-3.777, 0.726, 3.854], [-5.036, 2.908, 3.855], [-1.258, -0.728, 4.368], [-1.259, 3.633, 4.368], [-5.035, 1.454, 4.368], [-5.035, -2.906, 4.369], [-3.777, 3.634, 4.371], [-3.775, -0.728, 4.369], [-2.518, 1.454, 4.368], [-1.258, 3.632, 5.911], [-1.259, -0.727, 5.912], [-5.035, -2.91, 5.913], [-3.776, 3.635, 5.915], [-3.775, -0.727, 5.912], [-5.035, 1.452, 5.912], [-2.517, 1.454, 5.911], [-3.778, -2.181, 6.423], [-2.518, 0.0, 6.424], [-2.516, 4.361, 6.422], [-1.257, 2.18, 6.423], [-3.776, 2.18, 6.422], [-5.035, -0.002, 6.422], [-6.292, 2.176, 6.424], [-2.519, -0.001, 7.974], [-6.291, 2.18, 7.974], [-3.773, -2.183, 7.974], [-3.774, 2.184, 7.973], [-1.259, 2.181, 7.973], [-2.52, 4.36, 7.974], [-5.036, -0.002, 7.976], [-1.258, 0.726, 8.46], [-3.782, 0.73, 8.468], [-5.031, -1.454, 8.472], [-1.259, 5.082, 8.471], [-2.52, -1.458, 8.475], [-2.519, 2.912, 8.474], [-5.029, 2.906, 8.476], [-1.257, 0.728, 10.041], [-5.034, -1.445, 10.06], [-3.783, 0.726, 10.056], [-1.255, 5.083, 10.062], [-2.517, 2.907, 10.068], [-2.516, -1.451, 10.07], [-5.036, 2.906, 10.07], [-5.044, -2.915, 10.467], [-2.505, 1.448, 10.452], [-1.262, -0.712, 10.467], [-1.255, 3.617, 10.541], [-3.765, -0.712, 10.536], [-5.05, 1.455, 10.535], [-3.776, 3.634, 10.574], [-4.522, -2.079, 12.629], [-2.063, 4.965, 12.642], [-3.457, 1.513, 12.62], [-2.928, -0.752, 15.793], [-5.413, 2.096, 15.809], [-1.72, 2.874, 15.804], [-3.309, 1.352, 18.836], [-2.001, 4.928, 18.803], [-4.508, -2.249, 18.748]]}}], "notes_on_the_results": {"notes": ["the relaxation of cell 1 stopped before it had settled, so those values aren't a fully relaxed interface's"]}, "run_times": ["structure search with the learned potential PET-MAD, 3 runs (155 to 182 atoms): 782 to 1,182 s each on 16 vCPUs (AMD EPYC, Intel Xeon).", "r²SCAN relaxation in our DFT code, 3 runs (155 to 182 atoms): 258 to 599 s each on 16 vCPUs (Intel Xeon).", "r²SCAN single point in our DFT code (182 atoms): 236 s on 16 vCPUs (AMD EPYC).", "r²SCAN single point in our DFT code, 2 runs (155 to 169 atoms): 128 to 156 s each on 16 vCPUs (AMD EPYC)."]}